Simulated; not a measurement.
{"formula": "Li2PaSnCl8", "space_group": "P-1", "property": "effective masses", "method": {"name": "r²SCAN+rVV10 without spin–orbit coupling or phonons, as the bare bands' conductivity masses, averaged over each edge's carriers at 300 K", "program": "The DFT code and BoltzTraP2 26.3.1"}, "notes": ["A carrier's mass is the harmonic mean over directions.", "The distance to the next band is the least at one k-point, among the states within 0.1 eV of the edge.", "A density-of-states mass is that of one band with both spins which would hold as many carriers.", "The moments are held in their order, which a real crystal may have lost at 300 K. Another order, even of nearly the same energy, can halve or double a heavy mass.", "Values are capped at 50 mₑ. A heavier mass is only rough, and the interpolation's noise can make it far too light.", "In reality an actinide's 5f bands are much changed by spin–orbit coupling and by correlation, which are left out, so the figures for any edge that is made of them are only a rough guide.", "Coordinates of k are in the reciprocal axes of the conventional cell.", "The remaining notes are on the crystal's structure and ground state.", "Few compounds of Pa have been made, so a missing competing phase is likelier than usual.", "A partly filled 5f shell has several states in r²SCAN, and a calculation can end in one that is up to 0.1 eV per atom above the lowest, with another gap and another ranking of the magnetic orders.", "r²SCAN puts the filled 5f levels of protactinium too high and the empty ones too low, so the real gap may be much wider than r²SCAN's, as it was by 1.5 to 2 eV in our tests of three dioxides.", "With spin–orbit coupling a gap in r²SCAN+rVV10 is usually too narrow, so it needn't be nearer the real one than the gap without.", "r²SCAN+rVV10 can choose the wrong magnetic order, or give one to a crystal that really has none."], "caution": "Some of these results are doubtful; see the notes after them.", "structure": {"cell": {"a": 6.326, "b": 6.507, "c": 8.474, "alpha": 72.08, "beta": 90.1, "gamma": 78.72}, "sites": [["Li", "2i", 0.4561, 0.3586, 0.6737], ["Pa", "1a", 0, 0, 0], ["Sn", "1b", 0, 0, 0.5], ["Cl", "2i", 0.1142, 0.2347, 0.1786], ["Cl", "2i", 0.1017, 0.2594, 0.7047], ["Cl", "2i", 0.3873, 0.7487, 0.053], ["Cl", "2i", 0.4107, 0.7393, 0.5557]], "relaxed_in": "r²SCAN+rVV10", "starting_structure": "a calculated one from the Alexandria database"}, "values": {"electron_mass_mₑ": 41, "electron_masses_by_direction_mₑ": {"at 12° from [11−1]": 26, "at 20° from [101]": 34, "at 15° from b": "over 50"}, "electron_density_of_states_mass_mₑ": 11, "effective_density_of_conduction_states_at_300_K_per_cm3": 8.7e+20, "conduction_bottom_at": "zone-boundary point k = (0.5, 0, −0.5)", "distance_to_the_next_conduction_band_of_its_spin_eV": 0.07, "distance_to_the_conduction_bottom_of_the_other_spin_eV": 0.31, "hole_mass_mₑ": "over 50", "hole_masses_by_direction_mₑ": {"at 8° from b": "over 50", "at 11° from the normal to the bc plane": "over 50", "at 5° from the normal to the ab plane": "over 50"}, "hole_density_of_states_mass_mₑ": 20, "effective_density_of_valence_states_at_300_K_per_cm3": 2.3e+21, "valence_top_at": "zone-boundary point k = (0, 0, 0.5)", "distance_to_the_next_valence_band_of_its_spin_eV": 1.54, "distance_to_the_valence_top_of_the_other_spin_eV": 1.54}, "ground_state": {"method": "r²SCAN+rVV10", "program": "dft", "energy_above_hull_meV_per_atom": 58, "magnetic_order": "ferromagnetic", "kind_of_order_is_decided_in_this_method": false}, "notes_on_the_results": {"notes": ["Electrons, whose edge lies at the zone-boundary point k = (0.5, 0, −0.5): 26.5 mₑ at 12° from [11−1], 34.5 at 20° from [101] and 140 at 15° from b, with a harmonic mean of 40.5. Their density-of-states mass, that of one band with both spins which would hold as many carriers as all their valleys do, is 10.6 mₑ. At the edge's own wavevector, the next band of its spin lies 0.15 eV higher. Among the states within 0.1 eV of the edge, that vertical distance falls to about 0.07 eV. The other spin's edge lies about 0.31 eV higher.", "The valence band comes within 0.02 eV of its top at the zone-boundary point k = (0.5, 0, −0.5) too.", "Holes, whose edge lies at the zone-boundary point k = (0, 0, 0.5): 620 mₑ at 8° from b, 1600 at 11° from the normal to the bc plane and 4200 at 5° from the normal to the ab plane, with a harmonic mean of 1200. Their band comes within 0.02 eV of that edge at the zone-boundary point k = (0.5, 0, −0.5), where the gap counts as direct. Their density-of-states mass, that of one band with both spins which would hold as many carriers as all their valleys do, is 20.2 mₑ. At the edge's own wavevector, the next band of its spin lies 1.59 eV lower. Among the states within 0.1 eV of the edge, that vertical distance falls to about 1.54 eV. The other spin's edge lies about 1.54 eV lower.", "HSE06 puts the conduction bottom at Γ, so the electrons' masses may differ from these.", "HSE06 puts the valence top at Γ, so the holes' masses may differ from these.", "The gap of these bands, 1.24 eV, is well under HSE06's, 3.30, so their edges may be other states than the real ones, or have other shapes.", "The remaining notes are on the crystal's structure and ground state.", "The ground state's moments on protactinium are the spins alone, without the orbital moments that spin–orbit coupling brings. The real moments on protactinium, and their order, may be quite different, or they may vanish.", "The magnetic order is undecided, since the lowest states are too close to rank with confidence."], "on_the_method": {"known_error": "We have no test on magnets or on bands as narrow as its electrons' and holes', whose masses depend strongly on the functional, and whose real carriers often hop as small polarons."}}, "run_times": {"this_property": ["r²SCAN+rVV10 single point with band energies, 4 runs (12 atoms, 120 k-points, spin-polarised): from 24 s (bands at 40 k-points) to 45 s (bands at 320 k-points) on 16 vCPUs (Intel Xeon), summing to 2.5 min.", "BoltzTraP2, band interpolation and Boltzmann transport (12 atoms, 10 bands, 99 irreducible k-points): 5 s on 4 vCPUs (AMD EPYC).", "Together these used 40 vCPU-minutes."]}}